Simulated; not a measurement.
{"formula": "VMn4Ga3", "space_group": "P4/mmm", "property": "relaxed structure and formation energy", "method": {"name": "r²SCAN", "program": "dft", "known_error": "On magnetic metals in our tests, it missed measured formation enthalpies by 0.08 eV per atom and volumes by 2% on average. Its competing phases and elements may have used any of our builds. Put on one zero, their energies agreed within 0.13 meV per atom in nine of ten, but about one magnetic run in fifty ended in another state."}, "notes": ["A learned potential took the relaxation's first steps, and DFT finished it. No distortion of lower symmetry was looked for, except any that an order of spins or orbitals brings, so the crystal may be unstable against one.", "The hull is built from a list of measured and predicted phases of these elements, in the same method. Most of those were relaxed by a learned potential and then loosely by DFT, which in a few left the potential's cell as it was.", "In our tests the cohesive energies of 22 transition metals missed by 0.4 eV per atom on average, and a compound carries its elements' errors in proportion.", "The states at the Fermi level are averaged over about 0.1 eV.", "A label such as Mn1 counts that element's sites, in the structure's order.", "The formation energy is relative to bcc V, antiferromagnetic δ-Mn (lower in r²SCAN than its usual form) and α-Ga.", "Our list of phases has no other structure of this formula, so none was compared.", "r²SCAN can give a metal moments that are too large, or that the real one lacks, and can choose the wrong order.", "r²SCAN's large moments on Mn made several metals' volumes over 5% too large in our tests."], "values": {"formation_energy_eV_per_atom": -0.219, "energy_above_hull_meV_per_atom": 54, "cohesive_energy_eV_per_atom": 3.48, "band_gap_eV": 0.0, "states_at_fermi_level_per_eV_per_atom": 0.32, "unenhanced_sommerfeld_coefficient_mJ_per_K2_per_mol_of_atoms": 0.76, "density_g_per_cm3": 7.01, "volume_Å3_per_atom": 14.21, "magnetic_order": "ferrimagnetic", "kind_of_order_is_decided_in_this_method": true, "net_moment_μB_per_formula_unit": 11.47, "dimensions_of_bonding": 3, "is_polar": false, "nearest_neighbours_Å": {"V–Mn": 2.63, "Mn–Ga": 2.64}, "neighbours": {"V": "8 Mn at 2.63 Å, 2 Ga at 2.84 Å and 4 V at 3.13 Å", "Mn1": "4 V at 2.63 Å, 4 Ga at 2.64 Å and 2 Mn at 2.83 and 2.93 Å", "Mn2": "8 Ga (4 at 2.64 and 4 at 2.68 Å) and 6 Mn (1 at 2.89, 1 at 2.93 and 4 at 3.13 Å)", "Ga1": "8 Mn at 2.64 Å and 2 Ga at 2.95 Å", "Ga2": "8 Mn (4 at 2.64 and 4 at 2.68 Å), 1 V at 2.84 Å and 1 Ga at 2.95 Å"}, "lowest_mixture_of_other_formulas": [{"formula": "MnGa", "space_group": "P4/mmm", "share_of_atoms": 0.5, "formation_energy_eV_per_atom": -0.236, "structure_is_from": "the Materials Project"}, {"formula": "Mn2VGa", "space_group": "Fm-3m", "share_of_atoms": 0.5, "formation_energy_eV_per_atom": -0.311, "structure_is_from": "the Materials Project"}], "energy_above_that_mixture_meV_per_atom": 54}, "structure": {"cell": {"a": 3.134, "c": 11.579}, "sites": [["V", "1a", 0, 0, 0], ["Mn", "2h", 0.5, 0.5, 0.122], ["Mn", "2h", 0.5, 0.5, 0.3754], ["Ga", "1b", 0, 0, 0.5], ["Ga", "2g", 0, 0, 0.2454]], "relaxed_in": "r²SCAN", "before_relaxation": {"source": "a calculated one from the Alexandria database", "space_group": "P4/mmm", "cell": {"a": 2.933, "c": 11.772}, "sites": [["V", "1a", 0, 0, 0], ["Mn", "2h", 0.5, 0.5, 0.1161], ["Mn", "2h", 0.5, 0.5, 0.3693], ["Ga", "1b", 0, 0, 0.5], ["Ga", "2g", 0, 0, 0.2388]]}}, "run_times": {"relaxation_and_ground_state": ["The learned potential PET-OMat, first guess at the structure, which DFT may not use (8 atoms): 8 s on 4 vCPUs (Intel Xeon).", "r²SCAN single point (8 atoms, 98 k-points, spin-polarised): 24 s on 4 vCPUs (Intel Xeon).", "r²SCAN relaxation, 5 runs (spin-polarised): from 10 s (8 atoms, 324 k-points, 2 steps) to 39 s (16 atoms, 168 k-points, 11 steps) on 16 vCPUs (AMD EPYC), summing to 96 s.", "r²SCAN single point, 21 runs (spin-polarised): from 12 s to 3.5 min (both of those: 8 atoms, 392 k-points, light settings) on 4 vCPUs, summing to 14 min.", "r²SCAN single point, 12 runs (16 atoms, spin-polarised, light settings): from 9 s to 20 s (both of those: 200 k-points) on 16 vCPUs (AMD EPYC), summing to 2.5 min.", "r²SCAN single point with band energies (8 atoms, 726 k-points, bands at 196 k-points, spin-polarised): 11 s on 16 vCPUs (AMD EPYC).", "Together these used 2.1 vCPU-hours."]}}